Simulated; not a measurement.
{"formula": "BaMg2BiSb", "space_group": "P3m1", "property": "band gap under pressure", "method": {"name": "r²SCAN+rVV10, from cells of slightly less and more volume with the shape and atoms relaxed, at 0 K", "program": "dft", "known_error": "In our tests of r²SCAN on nine mostly stiff crystals without moments, the gap's dE/d ln V was on average 1.0 eV from the measured one and its dE/dP 7 meV per GPa, though a soft crystal's error per GPa can be many times that."}, "notes": ["The slopes leave out spin–orbit coupling, which can change them.", "The remaining notes are on the crystal's structure and ground state.", "Without spin–orbit coupling, the gap in r²SCAN+rVV10 of a compound of Pb, Bi or Po can be far wider than the real one, as it is in PbTe and Bi₂Te₃.", "With spin–orbit coupling a gap in r²SCAN+rVV10 is usually too narrow, so it needn't be nearer the real one than the gap without."], "caution": "Some of these results are doubtful; see the notes after them.", "structure": {"cell": {"a": 4.817, "c": 8.196}, "sites": [["Ba", "1a", 0, 0, 0], ["Mg", "1b", "1/3", "2/3", 0.3712], ["Mg", "1c", "2/3", "1/3", 0.6168], ["Bi", "1b", "1/3", "2/3", 0.7319], ["Sb", "1c", "2/3", "1/3", 0.2647]], "relaxed_in": "r²SCAN+rVV10", "starting_structure": "a calculated one from the Open Quantum Materials Database"}, "values": {"gap_slope_with_pressure_meV_per_GPa": -15.8, "gap_slope_with_log_volume_eV": 0.62, "least_direct_gap_slope_with_log_volume_eV": -3.34, "hydrostatic_bulk_modulus_GPa": 38.9}, "ground_state": {"method": "r²SCAN+rVV10", "program": "dft", "energy_above_hull_meV_per_atom": 2, "band_gap_eV": 1.08, "band_gap_with_spin_orbit_eV": 0.61, "magnetic_order": "none"}, "notes_on_the_results": {"notes": ["With 2% less and more volume (steps of 0.02 in ln V), and the shape and atoms relaxed, the pressure changes by +0.81 and −0.74 GPa, which is a bulk modulus of 38.9 GPa. Each 1% of volume changes a by 0.33% and c by 0.34%.", "The r²SCAN+rVV10 gap changes by −13 meV when squeezed and by +12 meV when stretched, so dE/d ln V is 0.62 eV and dE/dP is −15.8 meV per GPa.", "The least direct gap changes by +66 meV when squeezed and by −68 meV when stretched, so its dE/d ln V is −3.34 eV and its dE/dP is 85.9 meV per GPa.", "A slope of under 1 eV in the volume is within the method's error, so even its sign is unsure."]}, "run_times": {"this_property": ["r²SCAN+rVV10 relaxation in a fixed cell, 5 runs (5 atoms, 288 k-points): from 8 s (1 step) to 12 s (4 steps) on 16 vCPUs (AMD EPYC), summing to 50 s.", "r²SCAN+rVV10 single point with band energies, 3 runs (5 atoms, 75 k-points, bands at 24 k-points): 9 to 13 s each on 4 vCPUs (AMD EPYC), summing to 31 s.", "Together these used 15 vCPU-minutes."]}}